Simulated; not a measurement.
{"formula": "La4Se3", "space_group": "R-3m", "property": "magnetic moments under pressure", "method": {"name": "r²SCAN+rVV10, from cells of slightly less and more volume with the shape and atoms relaxed, at 0 K", "program": "dft", "known_error": "In our tests of r²SCAN on three strongly magnetic metals, the net moment's fall with pressure was within 12% of the measured one in two of them, but three times too small in YFe₂, and in 29 crystals whose d ln m/d ln V was 1 or more, another meta-GGA found no magnetic order in half, and typically differed by a factor of two in the rest."}, "notes": ["Its molecules, chains or layers are only weakly bound to one another, so the modulus, and any slope per GPa, is rough."], "caution": "The crystal's structure or ground state is in some doubt; see the notes after the results.", "structure": {"cell": {"a": 4.222, "c": 42.108}, "sites": [["La", "6c", 0, 0, 0.1278], ["La", "6c", 0, 0, 0.3769], ["Se", "3a", 0, 0, 0], ["Se", "6c", 0, 0, 0.2479]], "relaxed_in": "r²SCAN+rVV10", "starting_structure": "a calculated one from the Alexandria database"}, "values": {"log_moment_slope_with_log_volume": 1.65, "hydrostatic_bulk_modulus_GPa": 53.2}, "ground_state": {"method": "r²SCAN+rVV10", "program": "dft", "energy_above_hull_meV_per_atom": 74, "magnetic_order": "antiferromagnetic"}, "notes_on_the_results": {"notes": ["With 2% less and more volume (steps of 0.02 in ln V), and the shape and atoms relaxed, in the same magnetic order, the pressure changes by +1.11 and −1.02 GPa, which is a bulk modulus of 53.2 GPa. Each 1% of volume changes a by 0.36% and c by 0.28%.", "The integral of the spin density's size, which is 0.24 μB per atom, changes by −3.31% when squeezed and by +3.31% when stretched, so d ln m/d ln V is 1.65.", "The remaining notes are on the crystal's structure and ground state.", "Only some starts reach its moments, and DFT often gives such a metal moments that the real one lacks, so this one's may not be real."]}, "run_times": {"this_property": ["r²SCAN+rVV10 relaxation in a fixed cell, 5 runs (7 atoms, 432 k-points, spin-polarised): from 29 s to 1.7 min (both of those: 4 steps) on 16 vCPUs, summing to 5.0 min."]}}